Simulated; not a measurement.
{"material": "amorphous La₀.₉Sc₀.₁O₁.₅ on Si", "family": "amorphous insulators on silicon, germanium and other cubic channels", "design": {"channel": "Si", "host": "La", "guest": "Sc", "share": 0.1, "nitrogen": 0}, "what": "one cell of amorphous La₀.₉Sc₀.₁O₁.₅", "formula": "La34Sc4O57", "method": "Quenched from the melt with the learned potential PET-MAD, which also gave the vibrations, and relaxed with its cell in r²SCAN (our DFT code). The gap with vibrations is from one snapshot, so its difference from the gap at rest is noisy. A gap is at Γ. It passes over one filled level for every 20 anions, and up to as many empty ones that are spread over fewer than ten atoms. The optical permittivity is from r²SCAN in VASP.", "check_against_measurements": {"summary": "This method failed its check, against internal photoemission from one group on 12 channels and photoemission from seven groups on silicon. Between channels, a change in the insulator's conduction edge over the channel's valence edge was 0.68 eV off (root mean square), where 0.5 was allowed and predicting no change gives 0.70. A change of insulator was 0.69 eV off for electrons, against 0.64, and 0.87 for holes, against 0.92. Without silica, both were about twice as far off as predicting no change. Against internal photoemission, the conduction edges of insulators other than silica lay 0.5 eV too low on silicon, on average, and 0.5 eV too high on germanium. Barriers for holes were 0.7 eV too high on average, and Al₂O₃'s and HfO₂'s on silicon 0.9 to 2.3 eV too high. Nine of the alloy channels weren't compared, SiGe among them. The channel's gap, which the barrier for electrons subtracts, is unchecked, as are the density, the permittivity and the bonds.", "properties": {}}, "caveats": ["By our own rule, a cell is partly crystallised if its cations' strongest Bragg peak is over half a perfect crystal's. Glassy ones have 0.15 to 0.4 of it, and some lie between.", "The hybrid's gaps of these glasses can miss those of real films by about 2 eV either way. Silica's is 9.9 eV against a measured 8.9 (Afanas'ev and Stesmans, 2000)."], "quench_ps": 14.1, "partly_crystallised": false, "density_g_cm3": 5.376, "optical_permittivity_zz": 3.921, "gap_ev": {"r2scan": 3.433, "hse06": 4.371, "dielectric_dependent_pbe0": 5.149, "dielectric_dependent_pbe0_with_vibrations": 4.908}, "cations": {"La": {"anions_around": 6.147, "median_bond_angstrom": 2.45}, "Sc": {"anions_around": 5.25, "median_bond_angstrom": 2.094}}, "largest_force_left_ev_angstrom": 0.04, "structure_from_learned_potential": {"lattice_angstrom": [[12.112, 0.0, 0.0], [0.0, 12.112, 0.0], [0.0, 0.0, 12.112]], "sites_fractional": [["La", 0.8117, 0.8278, 0.3369], ["La", 0.481, 0.4813, 0.0035], ["O", 0.9629, 0.9161, 0.0823], ["La", 0.4427, 0.3165, 0.2704], ["O", 0.0857, 0.7784, 0.5274], ["O", 0.8302, 0.4875, 0.0729], ["O", 0.6025, 0.3665, 0.912], ["La", 0.5934, 0.9564, 0.7949], ["O", 0.4549, 0.1296, 0.345], ["La", 0.2751, 0.4275, 0.6107], ["O", 0.2518, 0.0429, 0.8546], ["O", 0.3723, 0.3785, 0.106], ["La", 0.0002, 0.6137, 0.4384], ["O", 0.0021, 0.2595, 0.1909], ["O", 0.9487, 0.0528, 0.6304], ["O", 0.8703, 0.4991, 0.5179], ["O", 0.0733, 0.8489, 0.7677], ["O", 0.5916, 0.015, 0.0013], ["O", 0.268, 0.9165, 0.4306], ["Sc", 0.0997, 0.6898, 0.6943], ["La", 0.5084, 0.7491, 0.2323], ["O", 0.5992, 0.1598, 0.8122], ["La", 0.6132, 0.3444, 0.7061], ["O", 0.444, 0.0403, 0.6794], ["La", 0.0885, 0.9707, 0.498], ["O", 0.7994, 0.0588, 0.1763], ["La", 0.0922, 0.1814, 0.7298], ["O", 0.6229, 0.756, 0.7097], ["O", 0.5609, 0.6122, 0.1128], ["Sc", 0.5967, 0.1918, 0.9799], ["La", 0.7764, 0.9239, 0.0433], ["La", 0.7286, 0.5687, 0.2166], ["La", 0.2911, 0.9187, 0.7067], ["La", 0.9725, 0.4483, 0.6758], ["O", 0.4236, 0.8594, 0.8518], ["O", 0.7907, 0.9373, 0.8496], ["O", 0.2287, 0.3172, 0.8111], ["La", 0.2293, 0.25, 0.0648], ["O", 0.6216, 0.6924, 0.3974], ["O", 0.0953, 0.3209, 0.585], ["O", 0.086, 0.4757, 0.3299], ["La", 0.4388, 0.6785, 0.7421], ["La", 0.6027, 0.0501, 0.2421], ["La", 0.8197, 0.1332, 0.7915], ["O", 0.4377, 0.9279, 0.1875], ["O", 0.8895, 0.6573, 0.2794], ["O", 0.8004, 0.7921, 0.5269], ["La", 0.886, 0.8642, 0.6923], ["O", 0.2012, 0.0339, 0.1003], ["O", 0.6206, 0.4858, 0.5627], ["O", 0.433, 0.2931, 0.6507], ["O", 0.137, 0.4209, 0.0275], ["O", 0.5795, 0.4519, 0.3345], ["La", 0.1313, 0.2929, 0.3831], ["La", 0.3818, 0.1858, 0.803], ["Sc", 0.2053, 0.4665, 0.8849], ["O", 0.1419, 0.5647, 0.566], ["O", 0.2615, 0.7253, 0.7009], ["O", 0.9313, 0.2981, 0.7898], ["O", 0.7452, 0.2464, 0.6086], ["O", 0.594, 0.2305, 0.1503], ["La", 0.3903, 0.9778, 0.0064], ["La", 0.7364, 0.3743, 0.4454], ["La", 0.7474, 0.6216, 0.6284], ["La", 0.3866, 0.1481, 0.5268], ["Sc", 0.5181, 0.5642, 0.444], ["O", 0.9301, 0.9748, 0.3772], ["O", 0.3117, 0.3206, 0.4521], ["O", 0.36, 0.5319, 0.8638], ["O", 0.4, 0.6471, 0.3513], ["O", 0.9305, 0.6656, 0.6817], ["O", 0.687, 0.8236, 0.1866], ["O", 0.1027, 0.544, 0.7911], ["O", 0.8244, 0.4164, 0.2821], ["La", 0.9974, 0.0568, 0.2104], ["La", 0.0042, 0.4611, 0.1655], ["La", 0.0873, 0.9486, 0.9383], ["La", 0.7905, 0.2559, 0.1782], ["O", 0.7675, 0.213, 0.974], ["O", 0.7662, 0.4765, 0.7529], ["O", 0.1217, 0.0979, 0.3584], ["O", 0.7097, 0.9868, 0.6402], ["O", 0.2652, 0.232, 0.2414], ["O", 0.2202, 0.0895, 0.6119], ["La", 0.8042, 0.3965, 0.9154], ["La", 0.2909, 0.0308, 0.279], ["O", 0.6711, 0.9628, 0.3955], ["La", 0.7938, 0.0856, 0.4961], ["O", 0.4138, 0.1698, 0.9887], ["La", 0.2844, 0.7202, 0.4885], ["La", 0.6007, 0.8517, 0.5349], ["O", 0.4017, 0.5693, 0.5736], ["O", 0.9959, 0.0876, 0.872], ["O", 0.7271, 0.201, 0.3539], ["O", 0.4252, 0.8102, 0.5893]]}, "structure_after_r2scan": {"lattice_angstrom": [[11.98, -0.003, 0.308], [-0.003, 12.019, -0.289], [0.308, -0.289, 12.487]], "sites_fractional": [["La", 0.8123, 0.8181, 0.3312], ["La", 0.4695, 0.4918, 0.0095], ["O", 0.9628, 0.9135, 0.0742], ["La", 0.4451, 0.3155, 0.2691], ["O", 0.0817, 0.787, 0.5464], ["O", 0.8309, 0.4726, 0.082], ["O", 0.5939, 0.3712, 0.9206], ["La", 0.594, 0.9572, 0.7917], ["O", 0.4547, 0.1283, 0.3472], ["La", 0.2752, 0.429, 0.6161], ["O", 0.2411, 0.0617, 0.8459], ["O", 0.3747, 0.3822, 0.1142], ["La", 0.9932, 0.619, 0.4519], ["O", 0.014, 0.2551, 0.1774], ["O", 0.9525, 0.0508, 0.6263], ["O", 0.8713, 0.4907, 0.522], ["O", 0.067, 0.8433, 0.7781], ["O", 0.5925, 0.0161, 0.9916], ["O", 0.2536, 0.8952, 0.3956], ["Sc", 0.0991, 0.6866, 0.6995], ["La", 0.5063, 0.7535, 0.2396], ["O", 0.6052, 0.1636, 0.8161], ["La", 0.6155, 0.3463, 0.7092], ["O", 0.4449, 0.0483, 0.6836], ["La", 0.0901, 0.9707, 0.4856], ["O", 0.8035, 0.0622, 0.1629], ["La", 0.0963, 0.18, 0.7297], ["O", 0.6118, 0.756, 0.7063], ["O", 0.5643, 0.6104, 0.124], ["Sc", 0.593, 0.1939, 0.9848], ["La", 0.7765, 0.9219, 0.0351], ["La", 0.7238, 0.5581, 0.2268], ["La", 0.2911, 0.9257, 0.7053], ["La", 0.9683, 0.4445, 0.6753], ["O", 0.4164, 0.8651, 0.8476], ["O", 0.7897, 0.9333, 0.8449], ["O", 0.2277, 0.3212, 0.805], ["La", 0.2218, 0.2563, 0.0776], ["O", 0.6267, 0.6885, 0.3885], ["O", 0.1004, 0.3184, 0.5889], ["O", 0.0846, 0.4763, 0.3364], ["La", 0.4298, 0.6785, 0.7419], ["La", 0.6149, 0.0493, 0.2519], ["La", 0.8195, 0.1318, 0.796], ["O", 0.4379, 0.9259, 0.1786], ["O", 0.8978, 0.6455, 0.2789], ["O", 0.812, 0.774, 0.5186], ["La", 0.8947, 0.8635, 0.6829], ["O", 0.2015, 0.0356, 0.1009], ["O", 0.6197, 0.4871, 0.5648], ["O", 0.4342, 0.2975, 0.6541], ["O", 0.1405, 0.4305, 0.0291], ["O", 0.5848, 0.4469, 0.3385], ["La", 0.1374, 0.2996, 0.3897], ["La", 0.3852, 0.1948, 0.8097], ["Sc", 0.1998, 0.4685, 0.884], ["O", 0.1399, 0.5668, 0.5649], ["O", 0.2604, 0.729, 0.6997], ["O", 0.9252, 0.2995, 0.7887], ["O", 0.7412, 0.2487, 0.5996], ["O", 0.5966, 0.2259, 0.1536], ["La", 0.3921, 0.9801, 0.008], ["La", 0.7367, 0.3685, 0.4431], ["La", 0.7447, 0.6184, 0.6352], ["La", 0.3943, 0.1518, 0.53], ["Sc", 0.5196, 0.564, 0.4448], ["O", 0.9291, 0.9668, 0.3698], ["O", 0.3182, 0.3214, 0.4568], ["O", 0.3561, 0.5369, 0.8661], ["O", 0.4048, 0.6409, 0.3562], ["O", 0.9299, 0.6599, 0.6818], ["O", 0.6869, 0.8362, 0.1904], ["O", 0.1034, 0.5404, 0.7862], ["O", 0.8293, 0.4108, 0.2839], ["La", 0.0001, 0.0541, 0.2088], ["La", 0.0043, 0.4696, 0.1782], ["La", 0.0854, 0.9551, 0.9326], ["La", 0.7977, 0.2563, 0.1675], ["O", 0.7656, 0.2208, 0.9729], ["O", 0.7591, 0.4798, 0.7578], ["O", 0.1178, 0.1039, 0.3566], ["O", 0.715, 0.9791, 0.6379], ["O", 0.2678, 0.2347, 0.2452], ["O", 0.2234, 0.0795, 0.5991], ["La", 0.7966, 0.4028, 0.9184], ["La", 0.2927, 0.0315, 0.2752], ["O", 0.6683, 0.9606, 0.4038], ["La", 0.7951, 0.0821, 0.4978], ["O", 0.4123, 0.1712, 0.9901], ["La", 0.2815, 0.7175, 0.4896], ["La", 0.6039, 0.8448, 0.5354], ["O", 0.401, 0.5742, 0.5728], ["O", 0.9913, 0.0888, 0.8652], ["O", 0.737, 0.1911, 0.3523], ["O", 0.4188, 0.8225, 0.5765]]}, "run_times": ["r²SCAN and HSE06 on the channel's crystal in our DFT code (8 atoms): 26 s on 16 vCPUs (Intel Xeon).", "melt, quench and vibrations of the glass with PET-MAD, 6 runs (95 atoms): 1,626 to 1,825 s each on 4 vCPUs (AMD EPYC).", "r²SCAN relaxation of the glass in our DFT code, 6 runs (95 atoms): 167 to 710 s each on 16 vCPUs (AMD EPYC, Intel Xeon).", "levels of the glass in our DFT code, once with HSE06 and twice with dielectric-dependent PBE0, 6 runs (95 atoms): 281 to 521 s each on 16 vCPUs (AMD EPYC).", "melt and quench of the insulator on the channel with PET-MAD, 10 runs (204 atoms): 516 to 939 s each on 16 vCPUs (AMD EPYC, Intel Xeon).", "r²SCAN relaxation of the stack in our DFT code, 10 runs (204 atoms): 164 to 266 s each on 16 vCPUs (AMD EPYC, Intel Xeon)."]}